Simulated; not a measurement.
{"material": "amorphous SiO₂/largely crystalline HfO₂ with an oxide layer of Ac, at 3.6×10¹⁴ cations/cm²", "family": "thinner and thicker dipole layers between amorphous silica and largely crystalline hafnia", "design": {"dopant": "Ac", "codopant": null, "share": 50, "cations": 4}, "added_cations_1e14_per_cm2": {"Ac": 3.63}, "method": "Learned potentials made this structure. NEP89 quenched the two films, and PET-MAD relaxed them, and then, with every mass set to 25 u, melted the middle of the stack at 5000 K, held it at 3200 K for 4.5 ps, cooled it to 1400 K in 9 ps and then to 100 K, and relaxed it. r²SCAN at 500 eV (PAW, Γ point, dipole correction) then relaxed it for up to 12 steps, towards 0.12 eV/Å. Atoms tagged 0 stayed where the potentials put them, and those tagged 2 moved as one body. The undoped stacks' and crystalline oxides' values were calculated beforehand in the DFT code, with the same PAW files. A threshold shift is the vacuum step of a blank, which is the same stack with a layer of HfO₂, less this stack's. The blank's layer has as many cations as this one. What HSE06 adds to the blank is taken from a blank with eight. No cell was tested for whether bonds still join the silica to the hafnia.", "check_against_measurements": "At this dose the method failed its check. With La, Al and Y, mean shifts from the blank were 0.165 V off, where predicting no shift gives 0.166, though the three came out in the measured order. From the stack with no layer, which wasn't the check's zero, they were 0.05 V off. The measured values were interpolated or scaled from other doses, and the other elements and quantities are unchecked at this one. No measured shift was compared for Ac.", "limits": "There is no silicon channel, gate metal or fixed charge, and the layer was put at the interface by hand. The potentials have no explicit long-range electrostatics. PET-MAD's energies favour large dipoles more than r²SCAN's do, so it probably exaggerates differences between layers. The slab's free faces can set its gap. The melt's height is fixed by an assumed volume for each oxide, which the added thickness mostly repeats.", "note": "This is one small glass. Its step scatters from glass to glass by 0.6 to 1.2 V, depending on the layer, so only the mean of many is a prediction. A state's shares are as the DFT code divides it among the atoms, and another division would give other shares.", "zero_of_the_shifts": "The blank only adds HfO₂ to HfO₂, which should shift nothing, yet its vacuum step lies 0.21 ± 0.05 V from that of the stack with no layer, for an unknown cause. So the zero of these shifts is unsure by about that much, and those from the blank were mostly more negative than the measured ones.", "threshold_shift_of_all_cells_V": {"mean": -0.321, "standard_error": 0.074, "cells": 128, "mean_from_the_stack_with_no_layer": -0.108}, "r2SCAN": {"vacuum_step_hafnia_less_silica_eV": -2.178, "slab_gap_eV": 3.654, "highest_filled_state_shares": {"O": 0.94, "Si": 0.04, "Hf": 0.0, "Ac": 0.01}, "lowest_empty_state_shares": {"O": 0.4, "Si": 0.0, "Hf": 0.59, "Ac": 0.0}, "threshold_shift_V": 0.956, "largest_force_left_eV_per_angstrom": 0.076, "dopants": {"Ac": {"effective_coordination_number": 5.38, "oxygen_bond_angstrom": 2.534, "share_of_its_oxygens_on_Si": 0.63, "share_of_its_oxygens_on_Hf": 0.47}}, "Si_O_Si_bridges": 41, "oxygens_on_one_Si": 14, "O_O_bonds": 0}, "structure_from_the_learned_potentials": {"cell_angstrom": [10.5, 10.5, 28.0], "elements": "O O Si O Si O Si O O O O Si O Si O O Si O O O O O O Si O O O O Si O O O Si Si Si O O Si O O Si O Si O O Si Si O O Si O Si Si O Si Si O O O O O O O O O O O Si O O Si Si Hf O O Hf O Hf Hf O O O O O O Hf O Hf O O O O O Hf Hf O Hf Hf O O Hf Hf O O Hf Hf Hf O O Hf O Hf O O O O O O Hf Hf O O O Hf O Hf O O O O O O O O O O O O Hf O O O Hf Hf Ac Ac Ac O O Ac O O O O", "tags": "1110001100010010101011111100111101111010010011000101000010111001101101012222221122122222112122221221112112112121112222121212112111211111211211211111111111", "positions_angstrom": [[7.516, 2.962, 10.387], [3.477, 5.484, 9.933], [0.558, 6.055, 10.847], [10.055, 2.446, 9.051], [4.059, 4.326, 6.101], [10.076, 6.903, 7.892], [3.335, 6.234, 11.341], [6.571, 4.404, 13.014], [9.13, 8.247, 6.014], [6.52, 6.773, 7.855], [8.006, 0.011, 5.946], [4.327, 8.885, 10.616], [5.602, 4.932, 6.035], [1.937, 6.441, 5.793], [1.064, 7.269, 9.867], [5.473, 0.71, 6.683], [6.114, 8.269, 15.784], [7.048, 4.171, 8.087], [9.64, 1.3, 16.919], [9.766, 10.467, 7.799], [8.731, 0.656, 10.385], [5.606, 8.094, 10.022], [4.578, 9.844, 11.899], [2.895, 0.62, 9.474], [4.955, 3.383, 9.46], [9.744, 6.508, 11.689], [3.003, 5.303, 5.255], [2.064, 6.485, 7.418], [7.748, 1.669, 11.325], [6.434, 5.276, 10.453], [2.185, 3.241, 9.44], [1.941, 7.606, 14.379], [3.913, 1.186, 6.527], [8.472, 7.586, 11.446], [6.488, 3.91, 9.583], [7.208, 6.901, 12.244], [1.838, 5.749, 11.894], [9.46, 9.825, 6.309], [4.588, 5.836, 12.289], [7.665, 1.368, 8.14], [1.809, 9.397, 6.05], [8.119, 7.788, 9.866], [6.841, 5.403, 7.032], [6.835, 9.361, 8.059], [9.075, 8.84, 12.249], [0.676, 3.162, 10.073], [6.793, 7.977, 8.914], [0.389, 10.054, 5.525], [3.007, 0.001, 5.818], [2.552, 6.484, 15.277], [3.948, 2.685, 5.808], [3.524, 4.09, 9.115], [1.074, 7.456, 8.253], [0.328, 6.162, 5.488], [9.141, 1.09, 8.815], [9.542, 6.713, 6.366], [4.765, 9.08, 15.423], [3.537, 4.511, 7.581], [3.754, 1.424, 10.643], [7.427, 8.11, 14.938], [0.176, 4.723, 10.054], [3.166, 1.264, 7.973], [1.465, 8.93, 7.613], [1.418, 0.411, 10.065], [3.283, 7.814, 11.2], [2.218, 7.992, 5.288], [6.265, 1.198, 11.729], [6.219, 5.604, 12.033], [8.254, 5.712, 6.252], [3.688, 9.683, 9.377], [6.946, 0.243, 7.189], [4.66, 0.976, 11.91], [9.81, 8.882, 22.308], [2.807, 2.384, 20.739], [8.056, 4.788, 22.735], [8.059, 0.974, 21.22], [9.805, 2.386, 20.736], [4.558, 0.974, 21.223], [4.524, 5.261, 17.352], [4.656, 3.738, 18.813], [2.807, 7.632, 20.723], [1.058, 10.026, 22.74], [1.189, 1.643, 14.762], [8.062, 10.03, 22.741], [9.809, 5.105, 20.92], [6.309, 8.883, 22.312], [6.307, 10.359, 20.93], [1.06, 6.22, 21.203], [1.062, 6.52, 19.052], [1.302, 5.332, 15.328], [4.555, 10.03, 22.745], [8.584, 1.818, 12.698], [9.814, 7.632, 20.72], [2.809, 3.638, 22.321], [6.308, 3.641, 22.316], [8.056, 2.344, 22.692], [3.046, 2.458, 18.54], [9.807, 3.639, 22.318], [9.81, 10.359, 20.924], [2.61, 6.908, 16.953], [4.395, 10.41, 17.0], [8.215, 5.098, 17.327], [4.56, 2.342, 22.696], [8.458, 4.666, 15.43], [6.232, 7.889, 18.688], [1.059, 0.973, 21.218], [9.756, 2.405, 18.644], [3.524, 1.71, 16.744], [1.058, 7.584, 22.678], [9.762, 7.986, 18.611], [1.059, 4.782, 22.736], [1.005, 5.408, 17.344], [1.137, 1.699, 18.928], [4.641, 6.456, 19.013], [6.308, 5.106, 20.915], [8.061, 7.59, 22.674], [6.304, 2.385, 20.736], [2.81, 5.103, 20.922], [2.548, 8.197, 18.607], [8.059, 6.223, 21.201], [10.12, 4.065, 17.625], [4.56, 4.787, 22.737], [7.89, 6.495, 18.922], [2.808, 8.881, 22.311], [6.462, 9.307, 17.095], [8.102, 10.461, 17.475], [1.054, 2.339, 22.693], [4.644, 1.15, 19.005], [0.15, 9.752, 14.472], [9.765, 6.608, 17.044], [6.31, 7.636, 20.722], [4.42, 9.023, 18.569], [8.046, 9.045, 18.957], [2.435, 9.787, 16.975], [5.905, 6.931, 16.796], [8.083, 1.176, 19.088], [4.562, 7.589, 22.674], [2.612, 4.249, 17.615], [6.286, 2.598, 18.522], [2.808, 10.357, 20.927], [3.87, 5.503, 15.301], [6.257, 4.228, 16.976], [4.559, 6.222, 21.201], [0.754, 0.18, 16.06], [2.382, 3.282, 13.749], [9.752, 7.578, 14.518], [7.24, 2.958, 14.565], [4.141, 1.784, 13.206], [0.874, 9.1, 18.966], [0.194, 0.296, 12.181], [9.666, 9.26, 16.891], [6.581, 1.367, 16.878], [8.016, 3.643, 18.741], [0.822, 2.688, 11.638]]}, "structure_after_r2SCAN": {"cell_angstrom": [10.5, 10.5, 28.0], "elements": "O O Si O Si O Si O O O O Si O Si O O Si O O O O O O Si O O O O Si O O O Si Si Si O O Si O O Si O Si O O Si Si O O Si O Si Si O Si Si O O O O O O O O O O O Si O O Si Si Hf O O Hf O Hf Hf O O O O O O Hf O Hf O O O O O Hf Hf O Hf Hf O O Hf Hf O O Hf Hf Hf O O Hf O Hf O O O O O O Hf Hf O O O Hf O Hf O O O O O O O O O O O O Hf O O O Hf Hf Ac Ac Ac O O Ac O O O O", "tags": "1110001100010010101011111100111101111010010011000101000010111001101101012222221122122222112122221221112112112121112222121212112111211111211211211111111111", "positions_angstrom": [[7.527, 2.962, 10.362], [3.519, 5.46, 9.923], [0.578, 6.026, 10.799], [10.055, 2.446, 9.051], [4.059, 4.326, 6.101], [10.076, 6.903, 7.892], [3.34, 6.247, 11.306], [6.475, 4.313, 12.852], [9.13, 8.247, 6.014], [6.52, 6.773, 7.855], [8.006, 0.011, 5.946], [4.34, 8.889, 10.61], [5.602, 4.932, 6.035], [1.937, 6.441, 5.793], [1.068, 7.268, 9.858], [5.473, 0.71, 6.683], [5.867, 8.14, 15.465], [7.048, 4.171, 8.087], [9.325, 1.185, 16.549], [9.766, 10.467, 7.799], [8.716, 0.616, 10.34], [5.636, 8.104, 10.046], [4.576, 9.815, 11.924], [2.894, 0.636, 9.477], [4.955, 3.323, 9.444], [9.749, 6.466, 11.62], [3.003, 5.303, 5.255], [2.064, 6.485, 7.418], [7.748, 1.637, 11.251], [6.39, 5.285, 10.373], [2.202, 3.219, 9.43], [1.899, 7.504, 14.036], [3.913, 1.186, 6.527], [8.466, 7.532, 11.351], [6.478, 3.891, 9.564], [7.255, 6.814, 12.192], [1.855, 5.702, 11.827], [9.46, 9.825, 6.309], [4.609, 5.939, 12.254], [7.665, 1.368, 8.14], [1.809, 9.397, 6.05], [8.148, 7.74, 9.784], [6.841, 5.403, 7.032], [6.835, 9.361, 8.059], [9.006, 8.796, 12.153], [0.683, 3.152, 10.039], [6.793, 7.977, 8.914], [0.389, 10.054, 5.525], [3.007, 0.001, 5.818], [2.36, 6.344, 14.952], [3.948, 2.685, 5.808], [3.539, 4.068, 9.108], [1.074, 7.456, 8.253], [0.328, 6.162, 5.488], [9.141, 1.09, 8.815], [9.542, 6.713, 6.366], [4.529, 8.963, 15.103], [3.537, 4.511, 7.581], [3.694, 1.424, 10.72], [7.237, 8.066, 14.713], [0.202, 4.717, 9.974], [3.166, 1.264, 7.973], [1.465, 8.93, 7.613], [1.403, 0.428, 9.998], [3.256, 7.82, 11.112], [2.218, 7.992, 5.288], [6.273, 1.124, 11.596], [6.196, 5.581, 11.959], [8.254, 5.712, 6.252], [3.744, 9.731, 9.383], [6.946, 0.243, 7.189], [4.688, 0.943, 11.906], [9.547, 8.71, 21.958], [2.544, 2.212, 20.39], [7.792, 4.616, 22.385], [7.796, 0.802, 20.87], [9.542, 2.214, 20.387], [4.294, 0.802, 20.873], [4.254, 5.087, 17.023], [4.366, 3.569, 18.48], [2.544, 7.46, 20.373], [0.795, 9.854, 22.39], [1.038, 1.464, 14.504], [7.798, 9.858, 22.391], [9.546, 4.933, 20.57], [6.046, 8.711, 21.962], [6.044, 10.187, 20.581], [0.797, 6.048, 20.853], [0.836, 6.366, 18.712], [1.034, 5.282, 15.0], [4.292, 9.858, 22.396], [8.545, 1.749, 12.639], [9.55, 7.46, 20.37], [2.546, 3.466, 21.971], [6.045, 3.469, 21.966], [7.793, 2.172, 22.342], [2.761, 2.288, 18.187], [9.544, 3.467, 21.969], [9.547, 10.187, 20.574], [2.434, 6.721, 16.636], [4.175, 10.249, 16.696], [7.983, 4.926, 17.026], [4.297, 2.17, 22.346], [8.276, 4.491, 15.195], [5.975, 7.713, 18.346], [0.795, 0.801, 20.869], [9.483, 2.226, 18.281], [3.226, 1.525, 16.418], [0.795, 7.412, 22.329], [9.524, 7.851, 18.292], [0.796, 4.61, 22.386], [0.756, 5.271, 17.006], [0.863, 1.492, 18.569], [4.392, 6.279, 18.683], [6.045, 4.934, 20.565], [7.798, 7.418, 22.324], [6.04, 2.213, 20.386], [2.547, 4.931, 20.572], [2.319, 8.051, 18.271], [7.796, 6.051, 20.851], [9.905, 3.936, 17.412], [4.297, 4.615, 22.387], [7.631, 6.326, 18.618], [2.545, 8.709, 21.961], [6.182, 9.141, 16.809], [7.842, 10.276, 17.138], [0.791, 2.167, 22.343], [4.365, 0.995, 18.68], [0.048, 9.554, 14.33], [9.518, 6.464, 16.75], [6.047, 7.464, 20.372], [4.196, 8.862, 18.289], [7.78, 8.874, 18.633], [2.225, 9.59, 16.732], [5.625, 6.776, 16.442], [7.819, 0.988, 18.749], [4.299, 7.417, 22.324], [2.327, 4.06, 17.264], [6.007, 2.439, 18.185], [2.545, 10.185, 20.577], [3.601, 5.251, 14.984], [6.001, 4.058, 16.68], [4.296, 6.05, 20.852], [0.568, 0.073, 15.834], [2.317, 3.175, 13.591], [9.574, 7.382, 14.291], [6.953, 2.706, 14.342], [4.344, 1.776, 13.247], [0.649, 8.931, 18.713], [0.135, 0.239, 12.138], [9.466, 9.149, 16.668], [6.249, 1.167, 16.576], [7.756, 3.441, 18.41], [0.8, 2.696, 11.596]]}, "run_times": ["melt and quench of 2 cells with the learned potential PET-MAD, 64 runs (154 atoms): 1,925 to 4,629 s each on 4 vCPUs (AMD EPYC, Intel Xeon).", "r²SCAN relaxation, 128 runs (154 atoms): 229 to 1,231 s each on 16 vCPUs (AMD EPYC, Intel Xeon).", "HSE06 single point, 4 runs (154 atoms): 626 to 1,275 s each on 16 vCPUs (AMD EPYC)."]}